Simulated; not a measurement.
{"formula": "Ti2GaAl5", "space_group": "Pbam", "property": "Bader charges", "method": {"name": "r²SCAN, with Bader's analysis of the density", "program": "our DFT code", "known_error": "In our tests on over 100 crystals, our DFT code's and VASP's mean charges of an element differed by 0.01 e in the median, and by about 0.3 e at most, in perchlorates, where our DFT code's match a calculation with all the electrons."}, "notes": ["Sites are numbered by element in the order of the structure's list, and are given only where an element's atoms differ by 0.05 e or more.", "A Bader charge is not an oxidation state: in a salt it's usually smaller, and in an alloy it also counts how the atoms share the space.", "Our own script averages the atoms' charges, and gives any maximum of the density on a bond between two like atoms of a non-metal or metalloid to those atoms.", "Electrons between the atoms, as in an electride, count as an atom's unless the density has a maximum there."], "structure": {"cell": {"a": 5.577, "b": 11.169, "c": 3.954}, "sites": [["Ti", "4g", 0.2506, 0.1248, 0], ["Ga", "2b", 0, 0, 0.5], ["Al", "2d", 0, 0.5, 0.5], ["Al", "4g", 0.2491, 0.3742, 0], ["Al", "4h", 0.0009, 0.2501, 0.5]], "relaxed_in": "r²SCAN", "starting_structure": "a calculated one from the Alexandria database"}, "values": {"mean_charges_e": {"Ti": 0.91, "Ga": -1.21, "Al": -0.12}, "charges_of_unlike_sites_e": {"Al1": -0.09, "Al2": -0.09, "Al3": -0.17}, "mean_basin_volumes_Å3": {"Ti": 12.0, "Ga": 20.4, "Al": 15.7}}, "ground_state": {"method": "r²SCAN", "program": "our DFT code", "energy_above_hull_meV_per_atom": 40, "magnetic_order": "none"}, "run_times": {"this_property": ["Our DFT code, r²SCAN single point with Bader charges (16 atoms, 378 k-points): 24 s on 16 vCPUs (Intel Xeon)."]}}